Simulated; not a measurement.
{"material": "amorphous As₃₉Ge₃₀Te₃₁", "nominal_atomic_percent": {"As": 39.0, "Ge": 30.0, "Te": 31.0}, "how_its_cells_were_made": "A learned potential (a NEP) cooled 6 melts of about 100 atoms (starting temperature 1200 K) at 0.7 K/ps, under 0.3 GPa, and another, PET-MAD, annealed them. VASP, in r²SCAN+rVV10 without spin, then relaxed each glass's atoms and volume at 0 K. The melts were cooled under a load, which was chosen to bring six trial glasses near their measured densities. So fast a quench leaves more disorder than a real glass has, and the composition may really crystallise or unmix.", "cell": "Number 3 of 6. One cell's values scatter about the glass's.", "atoms_in_the_cell": {"As": 38, "Ge": 29, "Te": 30}, "structure": {"method": "A learned potential's quench, last relaxed in r²SCAN+rVV10 by our DFT code.", "cubic_cell_side_angstrom": 14.093, "positions_angstrom": {"As": [[1.3, 12.4, 9.58], [8.54, 1.66, 9.31], [1.02, 1.86, 9.32], [14.01, 11.58, 12.73], [13.33, 9.53, 2.3], [11.09, 7.08, 13.59], [4.22, 6.21, 12.78], [11.55, 10.42, 6.62], [7.73, 2.87, 11.32], [11.03, 10.24, 13.55], [3.72, 10.85, 12.24], [10.66, 6.62, 5.05], [9.09, 13.35, 7.13], [9.3, 14.08, 3.59], [3.82, 8.96, 6.33], [11.58, 3.67, 7.49], [2.7, 9.36, 13.89], [1.99, 12.61, 11.95], [1.6, 1.3, 13.71], [11.15, 1.97, 13.49], [6.65, 13.89, 7.13], [6.15, 6.14, 4.84], [6.47, 7.0, 10.02], [12.41, 2.09, 11.32], [6.68, 6.16, 12.4], [10.32, 7.29, 1.86], [7.77, 2.17, 1.16], [9.7, 8.68, 12.19], [8.44, 11.63, 8.84], [5.18, 11.02, 9.22], [9.73, 5.35, 0.53], [1.16, 10.0, 9.18], [12.09, 13.91, 0.12], [7.04, 8.38, 13.45], [6.08, 12.28, 5.22], [9.52, 9.86, 5.24], [8.38, 13.19, 12.58], [7.37, 14.04, 2.06]], "Ge": [[13.96, 9.58, 11.27], [1.3, 3.92, 10.63], [4.08, 7.27, 10.61], [4.09, 4.28, 7.78], [5.78, 10.37, 6.9], [5.67, 0.52, 3.88], [10.76, 12.52, 12.65], [13.88, 1.51, 3.48], [12.78, 5.18, 4.62], [3.74, 0.93, 0.85], [7.81, 7.69, 1.62], [10.67, 2.86, 9.64], [4.8, 7.93, 0.6], [3.6, 12.84, 8.77], [13.67, 2.31, 7.34], [11.94, 4.11, 1.13], [4.79, 8.11, 4.27], [0.84, 10.71, 0.76], [3.38, 9.6, 10.16], [10.75, 10.72, 8.96], [8.79, 1.46, 13.09], [9.03, 13.56, 10.26], [3.24, 1.98, 8.33], [10.63, 1.61, 6.11], [1.04, 8.95, 3.95], [11.91, 7.98, 6.73], [11.62, 8.97, 10.56], [10.76, 12.86, 2.02], [8.55, 12.16, 5.07]], "Te": [[1.01, 7.71, 12.74], [6.3, 9.68, 2.81], [3.76, 5.09, 5.33], [12.74, 11.87, 3.49], [4.27, 12.52, 1.39], [11.98, 6.84, 9.08], [13.13, 4.56, 11.78], [6.82, 2.05, 5.79], [9.48, 4.81, 10.85], [0.87, 3.33, 5.31], [4.6, 0.72, 10.18], [2.31, 5.89, 9.07], [0.29, 7.41, 5.96], [0.69, 3.03, 1.37], [9.24, 5.1, 6.41], [3.7, 2.18, 3.12], [11.72, 13.04, 10.15], [11.42, 2.78, 3.54], [7.88, 8.76, 7.02], [9.23, 10.88, 1.21], [6.47, 4.73, 8.7], [2.91, 3.47, 12.62], [12.85, 14.07, 6.54], [3.11, 0.08, 6.52], [2.57, 10.85, 4.95], [5.67, 2.16, 13.64], [13.39, 6.21, 2.23], [6.43, 5.48, 2.28], [2.73, 7.28, 2.76], [1.6, 12.74, 2.25]]}}, "density": {"method": "The volume that VASP's r²SCAN+rVV10 gave after the learned potential's quench.", "known_error": "It was about 4% under the measured density in 32 chalcogenide glasses and films.", "g_per_cm3": 5.21}, "thermal_conductivity": {"method": "Calculated by the harmonic theory of Allen and Feldman, in r²SCAN+rVV10 without spin, by our plane-wave PAW DFT code. That relaxed the cell's atoms again at its volume, to 0.003 eV/Å, and found its force constants by perturbation theory, at 300 eV and Γ. They were interpolated to 4×4×4 wavevectors. The long-ranged forces of the Born charges are left out in this cell, where the filled and empty levels at that k-point, which may be a defect's, lie within 0.5 eV, and the levels there are smeared by 0.05 eV. A mode's diffusivity sums its couplings to the others by the heat flux, and we gave that sum's delta function a Gaussian's standard deviation of 0.42 meV, which is four spacings of the lower half of the modes. The modes have Bose–Einstein statistics, and the structure is frozen at every temperature. Anharmonicity, the long free paths of sound waves, any electrons' heat and a film's interfaces are left out.", "known_error": "It usually reads low, and it failed its check on changes. For about 35 chalcogenide glasses and films at room temperature, it gave a median of about 0.75 of the measured value, and 0.6 to 1.15 for eight in ten. Most bulk selenides read about 0.7, as did Ge₂Sb₂Te₅, the best-measured film, while one laboratory's films and two Te-rich glasses mostly read high. It followed the changes among bulk Ge–Ga–Se glasses, but among like tellurides it did worse than assuming none. Other temperatures are unchecked, and many such glasses soften or crystallise below 600 K.", "at_300_k_w_per_m_k": 0.165, "along_x_y_and_z_at_300_k_w_per_m_k": [0.166, 0.156, 0.175], "by_temperature_w_per_m_k": {"100 K": 0.151, "150 K": 0.159, "200 K": 0.163, "250 K": 0.164, "300 K": 0.165, "400 K": 0.166, "500 K": 0.167, "600 K": 0.167}}, "run_times": ["r²SCAN+rVV10 relaxation, perturbation theory and Allen–Feldman sums in our DFT code (97 atoms): 826 s on 16 vCPUs (AMD EPYC)."]}